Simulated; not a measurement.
{"formula": "Pt2SnGe2", "space_group": "C2/m", "property": "band gap", "method": {"name": "HSE06, without phonons or spin–orbit coupling", "program": "dft", "known_error": "In our tests HSE06 closed several narrow gaps, of up to 0.3 eV, and an optical one of 0.75 eV. A zero can also be false where the real crystal has a lower symmetry."}, "values": {"band_gap_eV": 0.0, "band_gap_with_spin_orbit_eV": null}, "structure": {"cell": {"a": 8.832, "b": 3.709, "c": 5.953, "beta": 103.44}, "sites": [["Pt", "4i", 0.2563, 0, 0.8128], ["Sn", "2a", 0, 0, 0], ["Ge", "4i", 0.357, 0, 0.4487]], "relaxed_in": "r²SCAN", "starting_structure": "a calculated one from the Alexandria database"}, "ground_state": {"method": "r²SCAN", "program": "dft", "energy_above_hull_meV_per_atom": 59, "band_gap_eV": 0.0, "band_gap_with_spin_orbit_eV": 0.0, "magnetic_order": "none"}, "notes_on_the_results": {"notes": ["HSE06 with spin–orbit coupling wasn't run, since so plain a metal would have no gap with it either."]}, "run_times": {"this_property": ["HSE06 single point with band energies (5 atoms, 192 k-points, bands at 10 k-points): 16 s on 16 vCPUs (AMD EPYC)."]}}